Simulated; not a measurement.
{"formula": "UZr2S6", "space_group": "P-31m", "property": "altermagnetism and spin splitting", "method": {"name": "r²SCAN+rVV10", "program": "dft", "known_error": "Its classing of a given order agreed with a second analysis for all 137 antiferromagnets in our tests, so it is as sure as the calculated order and structure."}, "notes": ["These values belong to the calculated collinear order, which may well not be the real one, and another order would have others.", "The values leave out spin–orbit coupling.", "The remaining notes are on the crystal's structure and ground state.", "A partly filled 5f shell has several states in r²SCAN, and a calculation can end in one that is up to 0.1 eV per atom above the lowest, with another gap and another ranking of the magnetic orders.", "The moments on uranium are the spins alone, without the orbital moment, which opposes the spin and is usually as large or larger. The real moments on uranium, and their order, may be quite different, or they may vanish.", "r²SCAN puts the filled 5f levels of uranium too high and the empty ones too low, so the real gap may be much wider than r²SCAN's.", "r²SCAN+rVV10 can choose the wrong magnetic order, or give one to a crystal that really has none."], "caution": "The crystal's structure or ground state is in some doubt; see the notes after the results.", "structure": {"cell": {"a": 6.59, "c": 5.827}, "sites": [["U", "1a", 0, 0, 0], ["Zr", "2c", "1/3", "2/3", 0], ["S", "6k", 0.3461, 0, 0.2425]], "relaxed_in": "r²SCAN+rVV10", "starting_structure": "a calculated one from the Alexandria database"}, "values": {"is_altermagnet": false, "largest_spin_moment_within_a_sphere_μB": 1.79}, "ground_state": {"method": "r²SCAN+rVV10", "program": "dft", "energy_above_hull_meV_per_atom": 50, "magnetic_order": "antiferromagnetic"}, "notes_on_the_results": {"notes": ["In the calculated order, spins are opposed in all of the U–U pairs at 5.83 Å and in 2/3 at 6.59 Å. The real crystal's pattern can be another.", "It isn't an altermagnet, since a translation takes one spin's atoms to the other's, which makes the two spins' bands the same at every k-point. None of the orders that were searched is one.", "The remaining notes are on the crystal's structure and ground state.", "In its magnetic order, a distortion strains the crystal by up to 0.4% and shifts atoms by up to 0.03 Å, which is averaged out in the structure that is given."]}}